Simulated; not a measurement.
{"formula": "SiS2", "space_group": "Ibam", "property": "infrared spectrum", "method": {"name": "r²SCAN+rVV10, from the harmonic vibrations at Γ and the Born charges, with the response to a field in r²SCAN", "program": "dft", "known_error": "In our tests of r²SCAN on 200 measured infrared and Raman lines of 41 crystals, half of the frequencies were within 1.6% and nine in ten within 7%, soft ones worst, but no intensity was compared with a measurement."}, "notes": ["The lines are at their harmonic, transverse frequencies. Stability away from Γ wasn't calculated. Only some are described one by one, mostly the strongest. Intensities are areas, averaged over directions and for a mole of the formula as it's written. A relative one has the largest as 100, and is null where symmetry forbids the line. Brackets give the direction of the field that is absorbed. Only the main shares of the kinetic energy are given. A line with no motion named may still stretch bonds.", "The remaining notes are on the crystal's structure and ground state.", "The crystal lies 7 meV per atom above another structure of this formula, one from the Materials Project in space group P2_1/c, whose strongest bonds, judged by their lengths, form layers.", "A real form can lie above another if it is made at high pressure or temperature. DFT can also misrank two forms, as r²SCAN puts rutile above anatase, and hcp Co above bcc.", "The gap in r²SCAN+rVV10 is typically 20 to 30% too narrow, by our tests."], "caution": "The crystal's structure or ground state is in some doubt; see the notes after the results.", "values": {"infrared_active_lines": 5, "strongest_line_cm-1": 467, "its_intensity_km_per_mol": 904, "total_intensity_km_per_mol": 1144, "highest_polar_longitudinal_frequency_cm-1": 605, "lines": [{"frequency_cm-1": 80, "symmetry": "B1g", "relative_intensity": null, "raman_active": true, "kinetic_energy": "S 100%"}, {"frequency_cm-1": 467, "symmetry": "B1u (∥ c)", "relative_intensity": 100, "raman_active": false, "kinetic_energy": "Si 70%, S 30%", "motion": "stretches Si–S"}, {"frequency_cm-1": 579, "symmetry": "B2u (∥ b)", "relative_intensity": 14, "raman_active": false, "kinetic_energy": "Si 59%, S 41%", "motion": "stretches Si–S"}, {"frequency_cm-1": 586, "symmetry": "B3u (∥ a)", "relative_intensity": 12, "raman_active": false, "kinetic_energy": "Si 59%, S 41%", "motion": "stretches Si–S"}, {"frequency_cm-1": 623, "symmetry": "B1g", "relative_intensity": null, "raman_active": true, "kinetic_energy": "Si 73%, S 27%", "motion": "stretches Si–S"}], "all_absorbing_lines_cm-1": [187, 195, 467, 579, 586], "their_relative_intensities": [0, 0, 100, 14, 12]}, "structure": {"cell": {"a": 5.537, "b": 9.542, "c": 5.524}, "sites": [["Si", "4a", 0, 0, 0.25], ["S", "8j", 0.211, 0.1185, 0]], "relaxed_in": "r²SCAN+rVV10", "starting_structure": "a calculated one from the Alexandria database"}, "ground_state": {"method": "r²SCAN+rVV10", "program": "dft", "energy_above_hull_meV_per_atom": 7, "magnetic_order": "none"}, "notes_on_the_results": {"notes": ["By symmetry, the optical modes are 2Ag + 3B1g + 2B2g + 2B3g, seen in Raman spectra alone; B1u + 2B2u + 2B3u, seen in infrared spectra alone; and Au, seen in neither.", "The Born charges, as means over directions and each element's atoms, are 2.42 for Si and −1.21 for S.", "The remaining notes are on the crystal's structure and ground state.", "The crystal's relaxation moved far from the starting structure."]}, "run_times": {"this_property": ["r²SCAN+rVV10 finite-difference Γ-point phonons with their ground state (6 atoms, 72 k-points): 43 s on 16 vCPUs (AMD EPYC).", "r²SCAN DFPT permittivity and Born charges with their ground state (6 atoms, 72 k-points, 288-point k-mesh for the field's response in a reduced basis): 59 s on 4 vCPUs (AMD EPYC).", "Together these used 15 vCPU-minutes."]}}